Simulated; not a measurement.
{"formula": "Tm2CdS4", "space_group": "Fd-3m", "property": "the gap and the moments in a hybrid functional", "method": {"name": "a hybrid functional, starting from the crystal as relaxed in r²SCAN", "program": "dft", "settings": {"hybrid": "B3LYP"}, "run_in": "B3LYP", "as_run": ["The DFT code calculated the crystal as relaxed in r²SCAN, with no atom moved, in B3LYP, which has 20% exact exchange at every range, with parameters fitted to molecules."], "in_general": "Bands and any moments are made self-consistent in the hybrid from the ground state's magnetic order, with atoms held and without spin–orbit coupling. The less a crystal screens, the more exact exchange it needs. In our tests against 125 nonmagnetic solids' measured gaps, HSE06 was mostly nearer where PBE0 gave under 5 eV, which averaged 0.5 too wide. PBE0 was nearer above. Beyond 6.5 eV both fell short. The DFT code gives the levels and the moments, and our own scripts find the band edges among them.", "caveats": ["The 4f electrons of Tm are held in the core, so these bands lack their levels, some of which may really lie inside a gap.", "Our PAW files hold the 4f electrons of Tm in the core, as those of a trivalent ion, so its 4f moments and levels are left out unless a method treats that shell by name."]}, "notes": ["The DFT code calculated the crystal as relaxed in r²SCAN, with no atom moved, in B3LYP, which has 20% exact exchange at every range, with parameters fitted to molecules.", "The 4f electrons of Tm are held in the core, so these bands lack their levels, some of which may really lie inside a gap."], "values": {"band_gap_by_B3LYP_in_eV": 2.5}, "structure": {"origin_choice": 2, "cell": {"a": 11.113}, "sites": [["Tm", "16c", 0, 0, 0], ["Cd", "8b", 0.375, 0.375, 0.375], ["S", "32e", 0.2422, 0.2422, 0.2422]], "relaxed_in": "r²SCAN", "starting_structure": "a calculated one from the Materials Project"}, "notes_on_the_results": {"notes": ["Band gap (B3LYP): 2.50 eV, direct, at Γ. r²SCAN's own gap is 1.61 eV, and direct."]}, "run_times": {"this_calculation": ["B3LYP single point with band energies (14 atoms, 3×3×3 k-mesh, bands at 1 k-point): 75 s on 16 vCPUs (Intel Xeon)."]}}